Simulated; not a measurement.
{"formula": "AsTe", "space_group": "Fm-3m", "property": "surface energy and work function", "of": {"face": "(1 1 1)", "termination": "half a plane of Te, with As at 1.70 Å beneath it as cut"}, "method": {"name": "r²SCAN+rVV10 on a slab", "program": "dft", "known_error": "In our r²SCAN tests, work functions were 0.2 eV too low on average and up to 0.7 (37 faces of 16 crystals), and five elements' mean surface energies within 21% of measurement; compounds' are untested."}, "notes": ["The surface stress is rough: in our test on one face of a metal, it went from 0.8 to 1.9 N/m with the mesh and the thickness.", "The cut leaves half of one plane on each side, and a face that ends in a whole plane can have very different values.", "The cut breaks 20.1 As–Te (2.94 Å) bonds per nm², for the two new faces together.", "The slab is bare and stoichiometric. A learned potential (PET-OMat) chose its cut and starting positions, from which r²SCAN+rVV10 relaxed it, with its middle held. A reconstruction may have been missed, and no other thickness was tried.", "The values leave out spin–orbit coupling.", "The remaining notes are on the crystal's structure and ground state.", "A real form can lie above another if it is made at high pressure or temperature. DFT can also misrank two forms, as r²SCAN puts rutile above anatase, and hcp Co above bcc."], "caution": "The crystal's structure or ground state is in some doubt; see the notes after the results.", "structure": {"cell": {"a": 5.875}, "sites": [["As", "4a", 0, 0, 0], ["Te", "4b", 0.5, 0.5, 0.5]], "relaxed_in": "r²SCAN+rVV10", "starting_structure": "a calculated one from the Materials Project", "slab": {"atoms": 20, "thickness_A": 17.0, "surface_cell": {"a": 4.15, "b": 7.2, "gamma": 90.0}}}, "values": {"surface_energy_J_per_m2": 0.49, "work_function_eV": 4.49, "tensile_surface_stress_averaged_over_directions_N_per_m": 0.7, "outer_atoms_move_out_from_slab_middle_A": {"Te": -0.27}}, "ground_state": {"method": "r²SCAN+rVV10", "program": "dft", "energy_above_hull_meV_per_atom": 125, "magnetic_order": "none"}, "notes_on_the_results": {"notes": ["Another cut of this face gives 0.46 J/m².", "The remaining notes are on the crystal's structure and ground state.", "Another structure of this formula, one built by analogy with a form of SbTe, in space group P-3m1, whose strongest bonds, judged by their lengths, form layers, lies 88 meV per atom below the crystal."]}, "run_times": {"this_property": ["The learned potential PET-OMat, screening and relaxations of candidate slabs, 3 runs (at most 112 atoms): from 24 s (1 face) to 38 s (7 faces) on 16 vCPUs, summing to 91 s.", "r²SCAN+rVV10 relaxation in a fixed cell, 5 runs (cell with vacuum): from 20 s (10 atoms, 81 k-points, 4 steps) to 3.3 min (32 atoms, 35 k-points, 6 steps) on 16 vCPUs (AMD EPYC), summing to 9.7 min.", "r²SCAN+rVV10 single point, 5 runs: from 12 s (2 atoms, 3,887 k-points) to 1.7 min (4 atoms, 2,240 k-points) on 4 vCPUs (AMD EPYC), summing to 3.8 min.", "r²SCAN+rVV10 single point, 4 runs (cell with vacuum): from 17 s (16 atoms, 130 k-points) to 1.8 min (20 atoms, 104 k-points) on 16 vCPUs, summing to 4.0 min.", "Together these used 4.3 vCPU-hours.", "These runs were for 5 cuts of its faces together."]}}